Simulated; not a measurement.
{"formula": "BaAg2TiO4", "space_group": "I222", "property": "electric field gradients and quadrupole couplings", "method": {"name": "r²SCAN", "program": "dft", "known_error": "In our tests on 74 crystals, 83 quadrupole couplings of various elements lay typically 10% from the measured ones, and within 25% four times in five, though small ones can be far off."}, "notes": ["The gradients are for atoms at rest. Vzz is the tensor's principal value of largest size. A coupling is the size of eQVzz/h, for the isotope's tabulated quadrupole moment Q (Stone, IAEA, INDC(NDS)-0833, 2021).", "The remaining notes are on the crystal's structure and ground state.", "r²SCAN puts Cu's and Ag's filled d levels too high, so such a compound's gap is typically 0.8 to 1.5 eV too narrow, and can close."], "caution": "Some of these results are doubtful; see the notes after them.", "structure": {"cell": {"a": 5.827, "b": 6.066, "c": 7.119}, "sites": [["Ag", "4i", 0, 0, 0.2919], ["Ba", "2b", 0.5, 0, 0], ["Ti", "2d", 0, 0.5, 0], ["O", "8k", 0.1742, 0.3238, 0.1533]], "relaxed_in": "r²SCAN", "starting_structure": "a calculated one from the Alexandria database"}, "values": {"sites": {"Ag": {"Vzz_1e21_V_per_m2": 14.0, "asymmetry": 0.84}, "Ba": {"Vzz_1e21_V_per_m2": -8.46, "asymmetry": 0.34, "isotope": "137Ba", "quadrupole_coupling_size_MHz": 48.3, "highest_NQR_line_MHz": 24.6}, "Ti": {"Vzz_1e21_V_per_m2": 2.2, "asymmetry": 0.54, "Vzz_axis": "along a", "isotope": "49Ti", "quadrupole_coupling_size_MHz": 13.1, "highest_NQR_line_MHz": 2.73}, "O": {"Vzz_1e21_V_per_m2": 4.14, "asymmetry": 0.27, "isotope": "17O", "quadrupole_coupling_size_MHz": 2.56, "highest_NQR_line_MHz": 0.758}}}, "ground_state": {"method": "r²SCAN", "program": "dft", "energy_above_hull_meV_per_atom": 102, "magnetic_order": "none"}, "notes_on_the_results": {"notes": ["Where the asymmetry is near 1, Vzz's sign and axis say little."]}, "run_times": {"this_property": ["r²SCAN single point with electric field gradients (8 atoms, 288 k-points): 15 s on 4 vCPUs (AMD EPYC)."]}}